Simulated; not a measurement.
{"material": "MoPt₂Si₃ on SiGe(001)", "family": "metallic compounds on silicon and germanium", "design": {"semiconductor": "SiGe", "face": "(001)", "contact": "MoPt2Si3"}, "name": "MoPt₂Si₃ on SiGe(001)", "semiconductor": "SiGe", "semiconductor_face": "(001)", "contact": "MoPt2Si3", "contact_structure": "relaxed from COD 1563776", "contact_space_group": "Pmc2_1", "spin": "none, so any magnetic order is left out", "terminating_element": null, "segregated_element": null, "method": "Periodic cells of alternating semiconductor and contact, each with two interfaces and its own orientation of the contact, which takes the strain. The learned potential PET-MAD chose each cell's endings and arrangement. Our DFT code then relaxed all but the semiconductor's middle in r²SCAN (PAW, 480 eV). A barrier joins r²SCAN's Fermi level to the bulk's HSE06 band edges through the electrostatic potential in that middle, with spin–orbit coupling in the valence edge. It and the interface energy are means of the cell's two interfaces. The interface energy is against the bulk semiconductor and the strained contact, whose strain energy is the learned potential's, at the chemical potentials given, which are in the middle of any range that is left free, and against the pure element for any added atoms. That with no reservoir has each cell at the potentials that favour it least, of those that the two crystals allow. A relaxation has settled once its forces are under 0.12 eV/Å and the next step promises under 0.03 eV, or once they are under 0.35 eV/Å and two steps have gained under 0.03 eV.", "check_against_measurements": {"summary": "This method failed its comparison with measurements on such contacts. Against published barriers of 12 compound contacts on Si and Ge, half of them sputtered nitrides and most with one reading, it was 0.30 eV off (root mean square). The difference between two contacts was 0.36 eV off, which is worse than the 0.26 eV of predicting none, and had the right sign in only 7 of 18 pairs that differ by 0.2 eV or more. Three of the nitrides, including the worst miss, had an amorphous layer at the interface, which the calculation lacks, but it fails without them too. SiGe and interface energies are unchecked. So these values are this method's, and aren't known to be a real contact's.", "properties": {}}, "notes": ["every interface is clean and at 0 K; the search lets the outer 3 to 4 Å of each crystal mix, which for a reactive metal can take up most or all of the contact, as that may be only 11 Å thick", "the search is short and can miss the lowest arrangement, and the barriers have no image lowering or band bending", "the k-mesh is shifted to leave out the zone's centre, so states at a band's very edge aren't sampled; a negative barrier means that the Fermi level lies in the band, and its size is rough", "VASP supplied the band edges' small steps from the k-mesh to the true extrema, and the spin–orbit shift", "SiGe is an ordered crystal, which stands for the alloy with equal parts"], "electron_barrier_eV": 0.74, "hole_barrier_eV": 0.29, "hse06_band_gap_eV": 1.03, "interface_energy_J_per_m2": 0.51, "interface_energy_with_no_reservoir_J_per_m2": 2.37, "values_are": "means over the cells", "cells_without_a_result": 0, "barrier_standard_error_eV": 0.08, "barrier_standard_error_is": "from the 0.14 eV by which such a contact's cells usually scatter", "chemical_potentials_against_the_elements_eV": {"Si": 0.01, "Ge": 0.01, "Mo": -1.97, "Pt": -0.98}, "cells": [{"contact_face": "(010)", "contact_strains_percent": [0.8, -4.6], "area_angstrom2": 92.2, "formula": "Ge48Mo10Pt43Si103", "electron_barrier_eV": 0.74, "hole_barrier_eV": 0.29, "interface_energy_J_per_m2": 0.52, "rough_electron_barriers_at_the_semiconductors_upper_and_lower_faces_from_the_field_in_its_middle_eV": [0.68, 0.8], "k_mesh": [6, 2, 1], "largest_force_eV_per_angstrom": 0.07, "relaxation_settled": true, "thickest_mixed_layer_angstrom": 0.0, "contact_atoms": 103, "contact_atoms_over_3.6_angstrom_from_the_semiconductors": 71, "structure_from_the_learned_potential": {"lattice_angstrom": [[3.921, 3.921, 0.0], [-11.762, 11.762, 0.0], [-2.739, 2.2, 39.924]], "species": ["Pt", "Pt", "Pt", "Pt", "Pt", "Pt", "Pt", "Pt", "Pt", "Pt", "Si", "Si", "Si", "Si", "Si", "Si", "Si", "Si", "Si", "Si", "Pt", "Pt", "Pt", "Pt", "Pt", "Pt", "Si", "Si", "Si", "Si", "Si", "Ge", "Ge", "Ge", "Ge", "Ge", "Ge", "Si", "Si", "Si", "Si", "Si", "Si", "Ge", "Ge", "Ge", "Ge", "Ge", "Ge", "Si", "Si", "Si", "Si", "Si", "Si", "Ge", "Ge", "Ge", "Ge", "Ge", "Ge", "Si", "Si", "Si", "Si", "Si", "Si", "Ge", "Ge", "Ge", "Ge", "Ge", "Ge", "Si", "Si", "Si", "Si", "Si", "Si", "Ge", "Ge", "Ge", "Ge", "Ge", "Ge", "Si", "Si", "Si", "Si", "Si", "Si", "Ge", "Ge", "Ge", "Ge", "Ge", "Ge", "Si", "Si", "Si", "Si", "Si", "Si", "Ge", "Ge", "Ge", "Ge", "Ge", "Ge", "Si", "Si", "Si", "Si", "Si", "Si", "Ge", "Ge", "Ge", "Ge", "Ge", "Ge", "Si", "Si", "Si", "Si", "Si", "Si", "Pt", "Pt", "Pt", "Pt", "Pt", "Pt", "Pt", "Si", "Si", "Si", "Si", "Si", "Si", "Si", "Si", "Si", "Si", "Pt", "Pt", "Pt", "Pt", "Pt", "Pt", "Pt", "Pt", "Pt", "Pt", "Si", "Si", "Si", "Si", "Si", "Si", "Si", "Si", "Si", "Si", "Pt", "Pt", "Pt", "Pt", "Pt", "Mo", "Mo", "Mo", "Mo", "Mo", "Si", "Si", "Si", "Si", "Si", "Si", "Si", "Si", "Si", "Si", "Mo", "Mo", "Mo", "Mo", "Mo", "Pt", "Pt", "Pt", "Pt", "Pt", "Si", "Si", "Si", "Si", "Si", "Si", "Si", "Si", "Si", "Si"], "cartesian_positions_angstrom": [[-8.505, 10.732, -16.297], [0.94, 1.324, -16.251], [-1.37, 3.676, -16.074], [-6.144, 8.414, -16.043], [-3.757, 6.062, -16.002], [-4.194, 10.369, -15.52], [-6.573, 12.707, -15.589], [2.894, 3.28, -15.544], [-1.861, 8.086, -15.425], [0.492, 5.731, -15.386], [-10.375, 11.204, -14.827], [-8.028, 8.902, -14.624], [-0.785, 1.894, -14.584], [-5.568, 6.642, -14.504], [-3.179, 4.262, -14.491], [-7.728, 11.223, -14.002], [1.505, 2.207, -13.789], [-0.978, 4.79, -13.626], [-5.425, 9.044, -13.589], [-3.102, 7.048, -13.533], [-5.484, 11.442, -13.199], [1.804, 4.452, -13.167], [-7.572, 13.81, -13.136], [-0.673, 7.142, -12.914], [-3.07, 9.572, -12.79], [-9.626, 11.969, -12.715], [-4.55, 5.522, -12.28], [-7.232, 8.059, -12.262], [-0.161, 0.175, -11.869], [0.027, 3.963, -11.679], [-7.314, 11.69, -11.612], [-0.15, 6.083, -10.613], [-3.799, 9.039, -10.412], [-7.822, 13.793, -10.429], [-7.688, 9.645, -10.428], [-0.096, 1.998, -10.341], [-4.009, 6.48, -10.169], [1.795, 5.975, -9.096], [-9.723, 9.781, -9.104], [-1.973, 5.964, -9.043], [-5.751, 9.697, -9.056], [1.939, 1.951, -9.057], [-2.01, 9.769, -8.93], [1.925, 3.963, -7.698], [-5.844, 11.725, -7.702], [-1.982, 3.97, -7.663], [-9.773, 11.742, -7.66], [-5.932, 7.824, -7.572], [-1.913, 7.832, -7.552], [-7.876, 7.85, -6.219], [-7.81, 11.755, -6.271], [0.032, 7.847, -6.209], [-3.926, 7.832, -6.235], [-0.013, 0.006, -6.284], [-0.012, 3.923, -6.265], [-7.841, 9.802, -4.852], [-7.841, 13.722, -4.852], [-3.921, 5.881, -4.852], [-3.921, 9.802, -4.852], [0.0, 1.96, -4.852], [0.0, 5.881, -4.852], [-5.881, 5.881, -3.465], [-5.881, 9.802, -3.465], [1.96, 5.881, -3.465], [-1.96, 5.881, -3.465], [-9.802, 9.802, -3.465], [1.96, 1.96, -3.465], [-5.881, 7.841, -2.079], [-5.881, 11.762, -2.079], [-1.96, 3.921, -2.079], [-1.96, 7.841, -2.079], [-9.802, 11.762, -2.079], [1.96, 3.921, -2.079], [0.0, 7.841, -0.693], [-3.921, 7.841, -0.693], [0.0, 0.0, -0.693], [0.0, 3.921, -0.693], [-3.921, 11.762, -0.693], [-7.841, 11.762, -0.693], [-3.921, 5.881, 0.693], [-3.921, 9.802, 0.693], [0.0, 1.96, 0.693], [0.0, 5.881, 0.693], [-7.841, 9.802, 0.693], [-7.841, 13.722, 0.693], [1.96, 5.881, 2.079], [-1.96, 5.881, 2.079], [-9.802, 9.802, 2.079], [1.96, 1.96, 2.079], [-5.881, 5.881, 2.079], [-5.881, 9.802, 2.079], [-1.96, 3.921, 3.465], [-1.96, 7.841, 3.465], [-9.802, 11.762, 3.465], [1.96, 3.921, 3.465], [-5.881, 7.841, 3.465], [-5.881, 11.762, 3.465], [0.0, 0.0, 4.852], [0.0, 3.921, 4.852], [-3.921, 11.762, 4.852], [-7.841, 11.762, 4.852], [0.0, 7.841, 4.852], [-3.921, 7.841, 4.852], [0.076, 1.939, 6.258], [0.064, 5.893, 6.159], [-7.893, 9.794, 6.293], [-7.837, 13.743, 6.31], [-3.968, 5.869, 6.222], [-3.956, 9.8, 6.238], [-1.915, 5.901, 7.445], [1.998, 5.805, 7.559], [-2.015, 9.726, 7.653], [-5.905, 9.784, 7.656], [1.989, 2.012, 7.78], [-9.834, 9.839, 7.797], [-1.801, 3.927, 8.696], [-5.912, 7.772, 8.985], [-2.028, 7.705, 9.016], [-5.984, 11.702, 9.088], [1.847, 4.007, 9.148], [-9.728, 11.841, 9.244], [-3.754, 4.321, 9.883], [-3.945, 11.6, 10.337], [-0.126, 0.645, 10.439], [-0.237, 4.235, 10.477], [-3.66, 6.665, 10.535], [-7.586, 11.622, 10.936], [-0.768, 6.485, 11.349], [-3.342, 9.396, 11.5], [-5.493, 7.701, 11.512], [-9.933, 11.608, 11.839], [-0.457, 2.406, 12.01], [-7.862, 9.464, 12.022], [-3.054, 4.849, 12.143], [-6.358, 13.182, 12.427], [1.179, 6.075, 12.624], [3.362, 3.739, 12.66], [-1.471, 8.567, 12.706], [-4.169, 11.123, 12.804], [-8.84, 13.194, 13.332], [0.786, 3.788, 13.488], [-6.427, 10.692, 13.485], [-4.141, 8.324, 13.508], [-1.647, 6.035, 13.602], [-6.515, 8.238, 14.345], [0.631, 1.138, 14.345], [-1.762, 3.557, 14.382], [-4.236, 5.968, 14.459], [-8.907, 10.568, 14.475], [-7.01, 12.597, 14.815], [-2.235, 7.889, 15.017], [0.161, 5.552, 15.098], [-4.546, 10.185, 15.11], [2.513, 3.181, 15.1], [-10.692, 11.142, 15.933], [-1.236, 1.721, 15.904], [-3.621, 4.075, 15.913], [-6.028, 6.461, 15.96], [-8.335, 8.767, 15.916], [-8.166, 11.298, 16.703], [1.272, 1.9, 16.742], [-1.103, 4.282, 16.752], [-3.494, 6.613, 16.767], [-5.811, 8.973, 16.767], [-8.014, 13.679, 17.419], [1.328, 4.359, 17.447], [-1.076, 6.761, 17.466], [-3.342, 9.003, 17.479], [-5.782, 11.443, 17.406], [-10.031, 11.771, 18.368], [-0.628, 2.376, 18.361], [-3.0, 4.75, 18.384], [-5.373, 7.101, 18.406], [-7.683, 9.413, 18.377], [-6.181, 13.257, 18.905], [3.203, 3.818, 18.805], [0.814, 6.226, 18.837], [-1.51, 8.598, 18.952], [-3.914, 10.882, 18.835], [-8.142, 11.28, 19.934], [1.239, 1.86, 19.941], [-1.142, 4.265, 19.941], [-3.491, 6.637, 19.974], [-5.856, 8.931, 20.033], [-8.078, 13.727, 20.421], [1.318, 4.331, 20.391], [-1.04, 6.711, 20.471], [-3.393, 9.08, 20.51], [-5.715, 11.388, 20.479], [-10.002, 11.736, 21.355], [-0.646, 2.374, 21.296], [-3.003, 4.767, 21.374], [-5.316, 7.098, 21.473], [-7.702, 9.466, 21.459], [-6.199, 13.271, 22.109], [3.186, 3.835, 21.999], [0.844, 6.213, 22.034], [-1.498, 8.592, 22.156], [-3.824, 10.97, 22.153], [-8.723, 13.074, 22.86], [0.648, 3.688, 22.818], [-1.709, 6.085, 22.945], [-4.033, 8.442, 22.989], [-6.357, 10.76, 22.939]]}, "structure_relaxed_in_r2scan": {"lattice_angstrom": [[3.921, 3.921, 0.0], [-11.762, 11.762, 0.0], [-2.707, 2.208, 39.754]], "species": ["Pt", "Pt", "Pt", "Pt", "Pt", "Pt", "Pt", "Pt", "Pt", "Pt", "Si", "Si", "Si", "Si", "Si", "Si", "Si", "Si", "Si", "Si", "Pt", "Pt", "Pt", "Pt", "Pt", "Pt", "Si", "Si", "Si", "Si", "Si", "Ge", "Ge", "Ge", "Ge", "Ge", "Ge", "Si", "Si", "Si", "Si", "Si", "Si", "Ge", "Ge", "Ge", "Ge", "Ge", "Ge", "Si", "Si", "Si", "Si", "Si", "Si", "Ge", "Ge", "Ge", "Ge", "Ge", "Ge", "Si", "Si", "Si", "Si", "Si", "Si", "Ge", "Ge", "Ge", "Ge", "Ge", "Ge", "Si", "Si", "Si", "Si", "Si", "Si", "Ge", "Ge", "Ge", "Ge", "Ge", "Ge", "Si", "Si", "Si", "Si", "Si", "Si", "Ge", "Ge", "Ge", "Ge", "Ge", "Ge", "Si", "Si", "Si", "Si", "Si", "Si", "Ge", "Ge", "Ge", "Ge", "Ge", "Ge", "Si", "Si", "Si", "Si", "Si", "Si", "Ge", "Ge", "Ge", "Ge", "Ge", "Ge", "Si", "Si", "Si", "Si", "Si", "Si", "Pt", "Pt", "Pt", "Pt", "Pt", "Pt", "Pt", "Si", "Si", "Si", "Si", "Si", "Si", "Si", "Si", "Si", "Si", "Pt", "Pt", "Pt", "Pt", "Pt", "Pt", "Pt", "Pt", "Pt", "Pt", "Si", "Si", "Si", "Si", "Si", "Si", "Si", "Si", "Si", "Si", "Pt", "Pt", "Pt", "Pt", "Pt", "Mo", "Mo", "Mo", "Mo", "Mo", "Si", "Si", "Si", "Si", "Si", "Si", "Si", "Si", "Si", "Si", "Mo", "Mo", "Mo", "Mo", "Mo", "Pt", "Pt", "Pt", "Pt", "Pt", "Si", "Si", "Si", "Si", "Si", "Si", "Si", "Si", "Si", "Si"], "cartesian_positions_angstrom": [[-8.575, 10.759, -16.203], [0.876, 1.313, -16.115], [-1.466, 3.694, -15.984], [-6.194, 8.371, -15.956], [-3.817, 6.079, -15.971], [-4.25, 10.344, -15.467], [-6.612, 12.696, -15.453], [2.836, 3.288, -15.433], [-1.887, 8.092, -15.371], [0.437, 5.722, -15.334], [-10.406, 11.201, -14.718], [-8.057, 8.916, -14.552], [-0.835, 1.937, -14.486], [-5.567, 6.642, -14.412], [-3.232, 4.333, -14.4], [-7.714, 11.133, -13.9], [1.417, 2.237, -13.661], [-1.066, 4.818, -13.545], [-5.453, 9.045, -13.501], [-3.173, 7.022, -13.492], [-5.469, 11.459, -13.119], [1.753, 4.486, -13.078], [-7.64, 13.874, -13.03], [-0.72, 7.153, -12.881], [-3.096, 9.54, -12.738], [-9.607, 12.011, -12.637], [-4.606, 5.506, -12.18], [-7.239, 8.002, -12.159], [-0.173, 0.245, -11.885], [-0.056, 3.928, -11.64], [-7.281, 11.632, -11.554], [-0.166, 6.073, -10.6], [-3.79, 9.036, -10.342], [-7.821, 13.725, -10.42], [-7.683, 9.586, -10.362], [-0.096, 1.982, -10.281], [-4.004, 6.496, -10.101], [1.778, 5.954, -9.071], [-9.718, 9.763, -9.069], [-1.964, 5.954, -9.005], [-5.738, 9.704, -9.014], [1.946, 1.965, -9.03], [-2.006, 9.768, -8.875], [1.921, 3.96, -7.671], [-5.847, 11.72, -7.67], [-1.979, 3.957, -7.651], [-9.767, 11.743, -7.656], [-5.924, 7.829, -7.538], [-1.903, 7.824, -7.521], [-7.873, 7.855, -6.204], [-7.814, 11.75, -6.261], [0.042, 7.844, -6.194], [-3.917, 7.829, -6.218], [-0.006, 0.008, -6.279], [-0.015, 3.918, -6.254], [-7.841, 9.802, -4.852], [-7.841, 13.722, -4.852], [-3.921, 5.881, -4.852], [-3.921, 9.802, -4.852], [0.0, 1.96, -4.852], [0.0, 5.881, -4.852], [-5.881, 5.881, -3.465], [-5.881, 9.802, -3.465], [1.96, 5.881, -3.465], [-1.96, 5.881, -3.465], [-9.802, 9.802, -3.465], [1.96, 1.96, -3.465], [-5.881, 7.841, -2.079], [-5.881, 11.762, -2.079], [-1.96, 3.921, -2.079], [-1.96, 7.841, -2.079], [-9.802, 11.762, -2.079], [1.96, 3.921, -2.079], [0.0, 7.841, -0.693], [-3.921, 7.841, -0.693], [0.0, 0.0, -0.693], [0.0, 3.921, -0.693], [-3.921, 11.762, -0.693], [-7.841, 11.762, -0.693], [-3.921, 5.881, 0.693], [-3.921, 9.802, 0.693], [0.0, 1.96, 0.693], [0.0, 5.881, 0.693], [-7.841, 9.802, 0.693], [-7.841, 13.722, 0.693], [1.96, 5.881, 2.079], [-1.96, 5.881, 2.079], [-9.802, 9.802, 2.079], [1.96, 1.96, 2.079], [-5.881, 5.881, 2.079], [-5.881, 9.802, 2.079], [-1.96, 3.921, 3.465], [-1.96, 7.841, 3.465], [-9.802, 11.762, 3.465], [1.96, 3.921, 3.465], [-5.881, 7.841, 3.465], [-5.881, 11.762, 3.465], [0.0, 0.0, 4.852], [0.0, 3.921, 4.852], [-3.921, 11.762, 4.852], [-7.841, 11.762, 4.852], [0.0, 7.841, 4.852], [-3.921, 7.841, 4.852], [0.08, 1.937, 6.236], [0.062, 5.894, 6.152], [-7.876, 9.786, 6.279], [-7.824, 13.744, 6.276], [-3.965, 5.868, 6.229], [-3.94, 9.807, 6.25], [-1.909, 5.88, 7.43], [2.01, 5.81, 7.519], [-1.999, 9.769, 7.673], [-5.9, 9.784, 7.655], [2.002, 2.019, 7.726], [-9.825, 9.841, 7.741], [-1.773, 3.909, 8.688], [-5.962, 7.808, 9.06], [-2.068, 7.703, 8.978], [-6.045, 11.733, 9.016], [1.857, 3.995, 9.09], [-9.722, 11.843, 9.193], [-3.78, 4.301, 9.796], [-4.037, 11.611, 10.276], [-0.1, 0.684, 10.332], [-0.186, 4.244, 10.422], [-3.684, 6.574, 10.415], [-7.601, 11.624, 10.871], [-0.778, 6.476, 11.331], [-3.404, 9.457, 11.444], [-5.421, 7.548, 11.577], [-10.013, 11.628, 11.794], [-0.416, 2.398, 11.924], [-7.815, 9.476, 11.971], [-3.053, 4.828, 12.08], [-6.299, 13.187, 12.323], [1.214, 6.1, 12.535], [3.27, 3.816, 12.629], [-1.513, 8.591, 12.581], [-4.242, 11.176, 12.725], [-8.921, 13.256, 13.235], [0.814, 3.796, 13.416], [-6.456, 10.755, 13.437], [-4.13, 8.385, 13.452], [-1.665, 6.039, 13.544], [-6.54, 8.258, 14.302], [0.584, 1.229, 14.304], [-1.804, 3.573, 14.339], [-4.273, 5.954, 14.387], [-8.972, 10.598, 14.405], [-7.1, 12.653, 14.723], [-2.266, 7.879, 14.93], [0.145, 5.536, 14.995], [-4.572, 10.209, 15.027], [2.518, 3.206, 15.07], [-10.738, 11.186, 15.857], [-1.276, 1.746, 15.856], [-3.64, 4.092, 15.84], [-6.043, 6.486, 15.892], [-8.378, 8.796, 15.826], [-8.202, 11.34, 16.624], [1.242, 1.928, 16.687], [-1.121, 4.286, 16.673], [-3.497, 6.645, 16.71], [-5.847, 8.98, 16.681], [-8.074, 13.734, 17.374], [1.298, 4.379, 17.396], [-1.058, 6.744, 17.379], [-3.392, 9.047, 17.4], [-5.785, 11.444, 17.339], [-10.06, 11.799, 18.307], [-0.653, 2.404, 18.311], [-3.013, 4.771, 18.316], [-5.381, 7.11, 18.34], [-7.712, 9.455, 18.307], [-6.228, 13.276, 18.791], [3.161, 3.848, 18.764], [0.798, 6.233, 18.783], [-1.541, 8.582, 18.816], [-3.927, 10.917, 18.767], [-8.189, 11.304, 19.876], [1.198, 1.88, 19.894], [-1.171, 4.274, 19.897], [-3.514, 6.629, 19.922], [-5.864, 8.958, 19.934], [-8.1, 13.747, 20.346], [1.29, 4.352, 20.347], [-1.059, 6.731, 20.389], [-3.4, 9.09, 20.4], [-5.75, 11.415, 20.372], [-10.041, 11.766, 21.282], [-0.678, 2.394, 21.242], [-3.015, 4.774, 21.31], [-5.344, 7.121, 21.353], [-7.72, 9.473, 21.332], [-6.224, 13.279, 22.019], [3.157, 3.85, 21.95], [0.816, 6.237, 21.974], [-1.53, 8.606, 22.075], [-3.862, 10.979, 22.034], [-8.758, 13.088, 22.802], [0.628, 3.696, 22.796], [-1.732, 6.093, 22.88], [-4.05, 8.446, 22.89], [-6.371, 10.765, 22.835]]}}, {"contact_face": "(010)", "contact_strains_percent": [6.0, 0.8], "area_angstrom2": 61.5, "formula": "Ge36Mo6Pt26Si72", "electron_barrier_eV": 0.78, "hole_barrier_eV": 0.25, "interface_energy_J_per_m2": 0.42, "rough_electron_barriers_at_the_semiconductors_upper_and_lower_faces_from_the_field_in_its_middle_eV": [0.72, 0.84], "k_mesh": [6, 2, 1], "largest_force_eV_per_angstrom": 0.109, "relaxation_settled": true, "thickest_mixed_layer_angstrom": 0.0, "contact_atoms": 62, "contact_atoms_over_3.6_angstrom_from_the_semiconductors": 43, "structure_from_the_learned_potential": {"lattice_angstrom": [[3.921, 3.921, 0.0], [-7.841, 7.841, 0.0], [-1.512, 4.731, 42.744]], "species": ["Pt", "Pt", "Pt", "Pt", "Pt", "Pt", "Si", "Si", "Si", "Si", "Si", "Si", "Pt", "Pt", "Pt", "Si", "Si", "Si", "Si", "Si", "Si", "Ge", "Ge", "Ge", "Ge", "Si", "Si", "Si", "Si", "Ge", "Ge", "Ge", "Ge", "Si", "Si", "Si", "Si", "Ge", "Ge", "Ge", "Ge", "Si", "Si", "Si", "Si", "Ge", "Ge", "Ge", "Ge", "Si", "Si", "Si", "Si", "Ge", "Ge", "Ge", "Ge", "Si", "Si", "Si", "Si", "Ge", "Ge", "Ge", "Ge", "Si", "Si", "Si", "Si", "Ge", "Ge", "Ge", "Ge", "Si", "Si", "Si", "Si", "Ge", "Ge", "Ge", "Ge", "Si", "Si", "Si", "Si", "Ge", "Ge", "Ge", "Ge", "Si", "Si", "Si", "Si", "Pt", "Pt", "Pt", "Pt", "Pt", "Si", "Si", "Si", "Si", "Si", "Si", "Pt", "Pt", "Pt", "Pt", "Pt", "Pt", "Si", "Si", "Si", "Si", "Si", "Si", "Pt", "Pt", "Pt", "Mo", "Mo", "Mo", "Si", "Si", "Si", "Si", "Si", "Si", "Mo", "Mo", "Mo", "Pt", "Pt", "Pt", "Si", "Si", "Si", "Si", "Si", "Si"], "cartesian_positions_angstrom": [[3.045, 3.102, -16.651], [-2.32, 8.37, -16.466], [0.422, 5.909, -16.269], [-1.244, 3.668, -15.925], [-6.635, 8.852, -15.965], [-4.081, 6.208, -15.77], [1.19, 3.743, -15.347], [-1.667, 6.351, -15.121], [-4.256, 8.968, -15.051], [-3.991, 11.387, -14.405], [-1.831, 9.323, -14.205], [-2.32, 2.486, -14.07], [0.239, 2.371, -13.634], [-5.708, 7.74, -13.495], [-2.176, 4.77, -13.32], [1.939, 4.24, -13.024], [-1.851, 7.376, -12.826], [-7.624, 7.918, -11.892], [-0.343, 4.014, -11.902], [-3.986, 7.762, -11.863], [-3.775, 3.963, -11.738], [-3.893, 9.799, -10.514], [-0.018, 2.039, -10.444], [0.065, 5.895, -10.391], [-3.963, 5.904, -10.333], [1.988, 2.007, -9.102], [-1.947, 5.903, -9.032], [-2.008, 9.802, -9.01], [1.987, 5.831, -8.998], [-5.894, 7.874, -7.674], [-1.952, 3.92, -7.651], [1.976, 3.894, -7.612], [-1.97, 7.847, -7.614], [3.937, 3.924, -6.239], [-0.001, 3.916, -6.244], [-3.914, 3.924, -6.247], [-3.943, 7.843, -6.249], [0.0, 1.96, -4.852], [0.0, 5.881, -4.852], [-3.921, 5.881, -4.852], [-3.921, 9.802, -4.852], [-1.96, 9.802, -3.465], [1.96, 1.96, -3.465], [-1.96, 1.96, -3.465], [-1.96, 5.881, -3.465], [-5.881, 7.841, -2.079], [1.96, 3.921, -2.079], [-1.96, 3.921, -2.079], [-1.96, 7.841, -2.079], [-3.921, 3.921, -0.693], [-3.921, 7.841, -0.693], [3.921, 3.921, -0.693], [0.0, 3.921, -0.693], [-3.921, 5.881, 0.693], [-3.921, 9.802, 0.693], [0.0, 1.96, 0.693], [0.0, 5.881, 0.693], [-1.96, 1.96, 2.079], [-1.96, 5.881, 2.079], [-5.881, 5.881, 2.079], [1.96, 1.96, 2.079], [-1.96, 3.921, 3.465], [-1.96, 7.841, 3.465], [-5.881, 7.841, 3.465], [1.96, 3.921, 3.465], [3.921, 3.921, 4.852], [0.0, 3.921, 4.852], [0.0, 7.841, 4.852], [-3.921, 7.841, 4.852], [0.006, 1.958, 6.242], [-0.006, 5.883, 6.244], [-3.922, 5.88, 6.244], [-3.919, 9.797, 6.243], [1.96, 5.882, 7.623], [-1.962, 9.801, 7.638], [-1.968, 5.9, 7.643], [-5.875, 9.764, 7.641], [1.991, 3.902, 8.989], [-1.971, 3.927, 9.012], [-2.002, 7.862, 9.052], [-5.87, 7.808, 9.068], [0.028, 3.88, 10.35], [-3.943, 3.96, 10.406], [-3.927, 11.694, 10.442], [-3.933, 7.874, 10.52], [0.074, 5.865, 11.67], [0.093, 1.926, 11.733], [-3.885, 5.877, 11.868], [-4.04, 9.809, 11.955], [-1.878, 2.054, 13.032], [-1.77, 5.691, 13.191], [-5.926, 5.991, 13.283], [1.803, 2.01, 13.448], [1.224, 4.212, 14.404], [-1.591, 7.703, 14.567], [-1.707, 3.768, 14.59], [-3.734, 5.865, 14.624], [-6.212, 7.884, 14.878], [0.307, 6.405, 15.364], [3.251, 3.861, 15.474], [-2.707, 9.528, 15.658], [-0.01, 3.632, 16.415], [-4.953, 9.138, 16.488], [-2.419, 6.481, 16.54], [-4.999, 6.577, 17.214], [0.318, 1.291, 17.282], [-2.421, 3.948, 17.286], [-0.339, 5.777, 17.697], [2.219, 3.291, 17.709], [-2.972, 8.443, 17.904], [-6.868, 7.191, 18.704], [-1.653, 1.961, 18.591], [-4.315, 4.638, 18.651], [-4.252, 7.219, 19.566], [1.02, 2.026, 19.558], [-1.634, 4.622, 19.531], [-4.299, 9.769, 20.156], [0.941, 4.52, 20.082], [-1.68, 7.14, 20.109], [-6.259, 7.817, 21.135], [-1.037, 2.588, 21.061], [-3.669, 5.216, 21.099], [-2.326, 9.135, 21.447], [2.908, 3.913, 21.427], [0.291, 6.512, 21.38], [-4.289, 7.208, 22.687], [0.938, 1.934, 22.679], [-1.68, 4.566, 22.629], [-4.29, 9.786, 23.044], [0.936, 4.516, 22.953], [-1.664, 7.163, 22.964], [-6.262, 7.842, 24.037], [-1.068, 2.588, 23.913], [-3.678, 5.25, 23.954], [-2.224, 9.246, 24.554], [2.92, 3.946, 24.566], [0.316, 6.52, 24.478], [-4.848, 9.131, 25.53], [0.358, 3.836, 25.398], [-2.218, 6.521, 25.385]]}, "structure_relaxed_in_r2scan": {"lattice_angstrom": [[3.921, 3.921, 0.0], [-7.841, 7.841, 0.0], [-1.558, 4.828, 42.634]], "species": ["Pt", "Pt", "Pt", "Pt", "Pt", "Pt", "Si", "Si", "Si", "Si", "Si", "Si", "Pt", "Pt", "Pt", "Si", "Si", "Si", "Si", "Si", "Si", "Ge", "Ge", "Ge", "Ge", "Si", "Si", "Si", "Si", "Ge", "Ge", "Ge", "Ge", "Si", "Si", "Si", "Si", "Ge", "Ge", "Ge", "Ge", "Si", "Si", "Si", "Si", "Ge", "Ge", "Ge", "Ge", "Si", "Si", "Si", "Si", "Ge", "Ge", "Ge", "Ge", "Si", "Si", "Si", "Si", "Ge", "Ge", "Ge", "Ge", "Si", "Si", "Si", "Si", "Ge", "Ge", "Ge", "Ge", "Si", "Si", "Si", "Si", "Ge", "Ge", "Ge", "Ge", "Si", "Si", "Si", "Si", "Ge", "Ge", "Ge", "Ge", "Si", "Si", "Si", "Si", "Pt", "Pt", "Pt", "Pt", "Pt", "Si", "Si", "Si", "Si", "Si", "Si", "Pt", "Pt", "Pt", "Pt", "Pt", "Pt", "Si", "Si", "Si", "Si", "Si", "Si", "Pt", "Pt", "Pt", "Mo", "Mo", "Mo", "Si", "Si", "Si", "Si", "Si", "Si", "Mo", "Mo", "Mo", "Pt", "Pt", "Pt", "Si", "Si", "Si", "Si", "Si", "Si"], "cartesian_positions_angstrom": [[3.058, 3.073, -16.65], [-2.288, 8.286, -16.442], [0.349, 5.881, -16.202], [-1.322, 3.639, -15.966], [-6.634, 8.834, -16.001], [-4.099, 6.182, -15.835], [1.177, 3.742, -15.417], [-1.719, 6.296, -14.99], [-4.222, 8.965, -15.059], [-3.952, 11.327, -14.398], [-1.849, 9.452, -14.193], [-2.258, 2.312, -14.073], [0.276, 2.457, -13.707], [-5.739, 7.884, -13.455], [-2.131, 4.532, -13.309], [2.004, 4.117, -13.011], [-1.867, 7.515, -12.846], [-7.614, 7.895, -11.814], [-0.304, 3.974, -11.856], [-3.985, 7.786, -11.833], [-3.791, 3.955, -11.719], [-3.895, 9.784, -10.466], [-0.03, 2.014, -10.404], [0.053, 5.892, -10.379], [-3.958, 5.908, -10.335], [1.976, 1.994, -9.06], [-1.948, 5.903, -9.023], [-1.99, 9.797, -8.993], [1.974, 5.83, -8.967], [-5.891, 7.861, -7.651], [-1.959, 3.928, -7.646], [1.971, 3.891, -7.595], [-1.961, 7.841, -7.608], [3.932, 3.926, -6.232], [-0.008, 3.915, -6.24], [-3.912, 3.92, -6.24], [-3.93, 7.842, -6.244], [0.0, 1.96, -4.852], [0.0, 5.881, -4.852], [-3.921, 5.881, -4.852], [-3.921, 9.802, -4.852], [-1.96, 9.802, -3.465], [1.96, 1.96, -3.465], [-1.96, 1.96, -3.465], [-1.96, 5.881, -3.465], [-5.881, 7.841, -2.079], [1.96, 3.921, -2.079], [-1.96, 3.921, -2.079], [-1.96, 7.841, -2.079], [-3.921, 3.921, -0.693], [-3.921, 7.841, -0.693], [3.921, 3.921, -0.693], [0.0, 3.921, -0.693], [-3.921, 5.881, 0.693], [-3.921, 9.802, 0.693], [0.0, 1.96, 0.693], [0.0, 5.881, 0.693], [-1.96, 1.96, 2.079], [-1.96, 5.881, 2.079], [-5.881, 5.881, 2.079], [1.96, 1.96, 2.079], [-1.96, 3.921, 3.465], [-1.96, 7.841, 3.465], [-5.881, 7.841, 3.465], [1.96, 3.921, 3.465], [3.921, 3.921, 4.852], [0.0, 3.921, 4.852], [0.0, 7.841, 4.852], [-3.921, 7.841, 4.852], [0.019, 1.96, 6.238], [-0.017, 5.884, 6.235], [-3.924, 5.879, 6.234], [-3.913, 9.798, 6.233], [1.959, 5.886, 7.592], [-1.957, 9.793, 7.62], [-1.976, 5.891, 7.633], [-5.858, 9.781, 7.632], [2.008, 3.93, 8.965], [-1.989, 3.918, 8.991], [-2.009, 7.855, 9.033], [-5.841, 7.802, 9.024], [0.021, 3.885, 10.287], [-3.956, 3.94, 10.392], [-3.885, 11.714, 10.378], [-3.93, 7.877, 10.506], [0.053, 5.846, 11.644], [0.144, 1.948, 11.663], [-3.892, 5.859, 11.87], [-4.046, 9.837, 11.891], [-1.839, 2.044, 12.896], [-1.778, 5.631, 13.211], [-5.958, 6.043, 13.216], [1.846, 2.023, 13.376], [1.323, 4.246, 14.353], [-1.589, 7.703, 14.462], [-1.68, 3.68, 14.514], [-3.749, 5.836, 14.607], [-6.122, 7.905, 14.799], [0.282, 6.495, 15.346], [3.34, 3.888, 15.404], [-2.73, 9.589, 15.553], [-0.007, 3.721, 16.359], [-4.966, 9.278, 16.366], [-2.453, 6.616, 16.444], [-4.982, 6.535, 17.162], [0.272, 1.345, 17.219], [-2.461, 3.914, 17.206], [-0.483, 5.833, 17.618], [2.151, 3.364, 17.649], [-3.055, 8.511, 17.782], [-6.858, 7.257, 18.599], [-1.663, 2.011, 18.524], [-4.306, 4.672, 18.588], [-4.281, 7.272, 19.482], [0.983, 2.102, 19.481], [-1.688, 4.673, 19.465], [-4.337, 9.84, 20.026], [0.87, 4.601, 19.96], [-1.736, 7.204, 20.004], [-6.299, 7.859, 21.037], [-1.088, 2.626, 20.975], [-3.717, 5.253, 21.007], [-2.388, 9.182, 21.329], [2.846, 3.953, 21.303], [0.226, 6.553, 21.292], [-4.36, 7.242, 22.601], [0.876, 1.966, 22.573], [-1.734, 4.603, 22.553], [-4.365, 9.826, 22.922], [0.885, 4.548, 22.844], [-1.74, 7.216, 22.867], [-6.316, 7.884, 23.952], [-1.095, 2.623, 23.835], [-3.726, 5.302, 23.869], [-2.292, 9.306, 24.433], [2.889, 4.013, 24.44], [0.29, 6.599, 24.346], [-4.903, 9.2, 25.399], [0.312, 3.916, 25.283], [-2.253, 6.576, 25.281]]}}, {"contact_face": "(010)", "contact_strains_percent": [0.6, -4.4], "area_angstrom2": 92.2, "formula": "Ge48Mo10Pt41Si103", "electron_barrier_eV": 0.7, "hole_barrier_eV": 0.33, "interface_energy_J_per_m2": 0.58, "k_mesh": [4, 4, 1], "largest_force_eV_per_angstrom": 0.07, "relaxation_settled": true, "thickest_mixed_layer_angstrom": 0.0, "contact_atoms": 101, "contact_atoms_over_3.6_angstrom_from_the_semiconductors": 70, "structure_from_the_learned_potential": {"lattice_angstrom": [[3.921, 7.841, 0.0], [-7.841, 7.841, 0.0], [4.133, 0.546, 39.543]], "species": ["Pt", "Pt", "Pt", "Pt", "Pt", "Pt", "Pt", "Pt", "Pt", "Pt", "Si", "Si", "Si", "Si", "Si", "Si", "Si", "Si", "Si", "Pt", "Si", "Pt", "Pt", "Pt", "Pt", "Si", "Si", "Si", "Si", "Si", "Si", "Ge", "Ge", "Ge", "Ge", "Ge", "Ge", "Si", "Si", "Si", "Si", "Si", "Si", "Ge", "Ge", "Ge", "Ge", "Ge", "Ge", "Si", "Si", "Si", "Si", "Si", "Si", "Ge", "Ge", "Ge", "Ge", "Ge", "Ge", "Si", "Si", "Si", "Si", "Si", "Si", "Ge", "Ge", "Ge", "Ge", "Ge", "Ge", "Si", "Si", "Si", "Si", "Si", "Si", "Ge", "Ge", "Ge", "Ge", "Ge", "Ge", "Si", "Si", "Si", "Si", "Si", "Si", "Ge", "Ge", "Ge", "Ge", "Ge", "Ge", "Si", "Si", "Si", "Si", "Si", "Si", "Ge", "Ge", "Ge", "Ge", "Ge", "Ge", "Si", "Si", "Si", "Si", "Si", "Si", "Ge", "Ge", "Ge", "Ge", "Ge", "Ge", "Si", "Si", "Si", "Si", "Si", "Pt", "Pt", "Pt", "Pt", "Si", "Pt", "Pt", "Si", "Si", "Si", "Si", "Si", "Si", "Si", "Si", "Si", "Pt", "Pt", "Pt", "Pt", "Pt", "Pt", "Pt", "Pt", "Pt", "Pt", "Si", "Si", "Si", "Si", "Si", "Si", "Si", "Si", "Si", "Si", "Pt", "Pt", "Pt", "Pt", "Pt", "Mo", "Mo", "Mo", "Mo", "Mo", "Si", "Si", "Si", "Si", "Si", "Si", "Si", "Si", "Si", "Si", "Mo", "Mo", "Mo", "Mo", "Mo", "Pt", "Pt", "Pt", "Pt", "Pt", "Si", "Si", "Si", "Si", "Si", "Si", "Si", "Si", "Si", "Si"], "cartesian_positions_angstrom": [[-4.569, 4.819, -16.352], [-1.287, 6.444, -16.222], [-6.736, 9.595, -16.183], [-3.805, 11.067, -16.076], [1.77, 7.985, -15.901], [-2.523, 8.755, -15.749], [-4.799, 13.526, -15.622], [-0.168, 4.077, -15.604], [0.774, 10.452, -15.577], [-5.588, 7.222, -15.512], [-2.603, 12.786, -14.832], [-0.284, 8.421, -14.803], [-0.82, 1.815, -14.684], [-3.367, 6.528, -14.723], [-5.452, 10.373, -14.235], [-3.888, 4.311, -14.031], [-0.729, 5.626, -13.786], [-3.056, 10.016, -13.7], [1.89, 7.075, -13.528], [1.66, 4.601, -13.318], [-5.788, 8.06, -13.261], [-1.774, 3.534, -13.194], [-1.886, 7.795, -13.17], [-3.713, 14.175, -12.929], [-1.969, 11.891, -12.753], [-0.178, 0.834, -12.566], [-4.278, 11.722, -11.936], [0.141, 7.81, -11.901], [-3.9, 7.824, -11.838], [0.023, 4.053, -11.696], [-3.659, 3.876, -11.667], [-3.897, 13.648, -10.478], [-0.028, 2.005, -10.452], [-4.027, 9.782, -10.448], [0.032, 9.726, -10.419], [-3.877, 5.897, -10.392], [0.017, 5.986, -10.325], [-2.003, 9.818, -9.106], [-1.955, 13.698, -9.073], [2.007, 5.916, -9.04], [-5.927, 9.745, -9.026], [1.966, 9.795, -9.016], [-1.948, 5.944, -8.974], [-5.884, 11.754, -7.666], [-1.959, 11.751, -7.663], [-5.892, 7.798, -7.632], [-1.95, 3.937, -7.636], [-1.978, 7.903, -7.622], [1.984, 7.845, -7.611], [0.008, -0.004, -6.225], [0.008, 3.924, -6.247], [-0.002, 7.852, -6.245], [-3.921, 3.918, -6.253], [-3.932, 7.846, -6.238], [-3.923, 11.756, -6.261], [0.0, 1.96, -4.852], [0.0, 5.881, -4.852], [0.0, 9.802, -4.852], [-3.921, 5.881, -4.852], [-3.921, 9.802, -4.852], [-3.921, 13.722, -4.852], [-1.96, 13.722, -3.465], [-5.881, 9.802, -3.465], [1.96, 5.881, -3.465], [1.96, 9.802, -3.465], [-1.96, 5.881, -3.465], [-1.96, 9.802, -3.465], [-5.881, 7.841, -2.079], [1.96, 3.921, -2.079], [1.96, 7.841, -2.079], [-1.96, 3.921, -2.079], [-1.96, 7.841, -2.079], [-1.96, 11.762, -2.079], [-3.921, 3.921, -0.693], [-3.921, 7.841, -0.693], [-3.921, 11.762, -0.693], [0.0, 0.0, -0.693], [0.0, 3.921, -0.693], [0.0, 7.841, -0.693], [-3.921, 5.881, 0.693], [-3.921, 9.802, 0.693], [-3.921, 13.722, 0.693], [0.0, 1.96, 0.693], [0.0, 5.881, 0.693], [0.0, 9.802, 0.693], [1.96, 9.802, 2.079], [-1.96, 5.881, 2.079], [-1.96, 9.802, 2.079], [-5.881, 5.881, 2.079], [-5.881, 9.802, 2.079], [1.96, 5.881, 2.079], [-1.96, 3.921, 3.465], [-1.96, 7.841, 3.465], [-1.96, 11.762, 3.465], [-5.881, 7.841, 3.465], [1.96, 3.921, 3.465], [1.96, 7.841, 3.465], [0.0, 0.0, 4.852], [0.0, 3.921, 4.852], [0.0, 7.841, 4.852], [-3.921, 3.921, 4.852], [-3.921, 7.841, 4.852], [-3.921, 11.762, 4.852], [0.006, 1.944, 6.231], [-0.099, 5.883, 6.18], [0.055, 9.798, 6.262], [-3.892, 5.909, 6.29], [-3.943, 9.781, 6.248], [-3.9, 13.732, 6.268], [1.853, 5.881, 7.483], [-1.946, 9.704, 7.58], [-5.92, 9.707, 7.653], [-1.884, 1.94, 7.703], [-5.845, 5.952, 7.719], [-1.93, 5.954, 7.745], [1.806, 3.922, 8.816], [-1.785, 11.689, 8.882], [1.754, 7.741, 8.97], [-1.738, 3.953, 9.062], [-1.762, 7.927, 9.211], [-5.883, 7.877, 9.291], [-3.977, 11.679, 10.039], [3.157, 6.366, 10.423], [-0.033, 10.76, 10.518], [-3.812, 8.054, 10.519], [0.247, 4.145, 10.7], [0.178, 8.385, 10.857], [-2.394, 13.331, 11.013], [-2.26, 4.512, 11.44], [-7.254, 7.968, 11.525], [-2.009, 11.153, 11.799], [-4.286, 10.115, 11.8], [1.312, 5.972, 11.855], [-4.095, 5.896, 11.881], [1.049, 2.336, 12.025], [-1.065, 6.633, 12.072], [2.244, 8.576, 12.172], [-5.451, 12.088, 12.993], [-3.553, 8.068, 13.021], [-1.28, 3.05, 13.076], [-0.336, 9.294, 13.073], [-2.706, 14.112, 13.225], [-2.45, 10.268, 13.97], [-5.758, 8.638, 13.994], [2.88, 7.04, 13.977], [-3.544, 3.816, 13.976], [-0.402, 5.398, 14.06], [-4.532, 6.282, 14.407], [-1.623, 7.743, 14.415], [0.754, 3.057, 14.448], [1.56, 9.305, 14.619], [-3.83, 12.505, 14.665], [0.843, 6.976, 15.408], [-1.474, 11.791, 15.508], [0.083, 0.744, 15.453], [-2.333, 5.395, 15.442], [-4.556, 10.186, 15.44], [0.077, 4.585, 16.329], [-2.267, 9.302, 16.318], [-4.632, 14.047, 16.343], [-3.083, 3.03, 16.335], [-5.394, 7.763, 16.306], [0.017, 8.581, 16.964], [-2.302, 13.348, 17.025], [-0.744, 2.328, 16.977], [-3.112, 7.031, 16.967], [-5.457, 11.735, 16.98], [1.218, 6.242, 17.939], [-1.133, 10.948, 17.962], [-7.398, 7.825, 17.966], [-1.928, 4.666, 17.943], [-4.262, 9.386, 17.962], [-1.147, 7.012, 18.351], [-3.482, 11.738, 18.374], [2.003, 8.59, 18.353], [-4.261, 5.454, 18.4], [-6.612, 10.166, 18.366], [0.044, 4.657, 19.525], [-2.322, 9.386, 19.552], [-4.649, 14.09, 19.558], [-3.082, 3.08, 19.518], [-5.442, 7.819, 19.556], [-5.432, 11.729, 19.95], [0.024, 8.585, 19.918], [-2.302, 13.307, 19.975], [-0.719, 2.316, 19.951], [-3.104, 7.035, 19.948], [1.196, 6.248, 20.888], [-1.128, 10.966, 20.907], [-7.378, 7.826, 20.962], [-1.96, 4.66, 20.886], [-4.281, 9.385, 20.963], [-1.146, 6.978, 21.554], [-3.431, 11.66, 21.604], [2.04, 8.506, 21.519], [-4.23, 5.383, 21.637], [-6.562, 10.092, 21.641], [2.068, 4.695, 22.416], [-0.38, 9.323, 22.411], [-2.663, 14.036, 22.515], [-1.094, 3.086, 22.457], [-3.451, 7.841, 22.524]]}, "structure_relaxed_in_r2scan": {"lattice_angstrom": [[3.921, 7.841, 0.0], [-7.841, 7.841, 0.0], [4.146, 0.602, 39.502]], "species": ["Pt", "Pt", "Pt", "Pt", "Pt", "Pt", "Pt", "Pt", "Pt", "Pt", "Si", "Si", "Si", "Si", "Si", "Si", "Si", "Si", "Si", "Pt", "Si", "Pt", "Pt", "Pt", "Pt", "Si", "Si", "Si", "Si", "Si", "Si", "Ge", "Ge", "Ge", "Ge", "Ge", "Ge", "Si", "Si", "Si", "Si", "Si", "Si", "Ge", "Ge", "Ge", "Ge", "Ge", "Ge", "Si", "Si", "Si", "Si", "Si", "Si", "Ge", "Ge", "Ge", "Ge", "Ge", "Ge", "Si", "Si", "Si", "Si", "Si", "Si", "Ge", "Ge", "Ge", "Ge", "Ge", "Ge", "Si", "Si", "Si", "Si", "Si", "Si", "Ge", "Ge", "Ge", "Ge", "Ge", "Ge", "Si", "Si", "Si", "Si", "Si", "Si", "Ge", "Ge", "Ge", "Ge", "Ge", "Ge", "Si", "Si", "Si", "Si", "Si", "Si", "Ge", "Ge", "Ge", "Ge", "Ge", "Ge", "Si", "Si", "Si", "Si", "Si", "Si", "Ge", "Ge", "Ge", "Ge", "Ge", "Ge", "Si", "Si", "Si", "Si", "Si", "Pt", "Pt", "Pt", "Pt", "Si", "Pt", "Pt", "Si", "Si", "Si", "Si", "Si", "Si", "Si", "Si", "Si", "Pt", "Pt", "Pt", "Pt", "Pt", "Pt", "Pt", "Pt", "Pt", "Pt", "Si", "Si", "Si", "Si", "Si", "Si", "Si", "Si", "Si", "Si", "Pt", "Pt", "Pt", "Pt", "Pt", "Mo", "Mo", "Mo", "Mo", "Mo", "Si", "Si", "Si", "Si", "Si", "Si", "Si", "Si", "Si", "Si", "Mo", "Mo", "Mo", "Mo", "Mo", "Pt", "Pt", "Pt", "Pt", "Pt", "Si", "Si", "Si", "Si", "Si", "Si", "Si", "Si", "Si", "Si"], "cartesian_positions_angstrom": [[-4.556, 4.79, -16.315], [-1.314, 6.387, -16.225], [-6.775, 9.554, -16.157], [-3.801, 11.071, -16.092], [1.691, 7.94, -15.868], [-2.537, 8.725, -15.726], [-4.816, 13.515, -15.589], [-0.202, 4.019, -15.58], [0.801, 10.452, -15.543], [-5.57, 7.198, -15.536], [-2.619, 12.782, -14.838], [-0.328, 8.492, -14.807], [-0.85, 1.755, -14.656], [-3.348, 6.508, -14.737], [-5.434, 10.399, -14.337], [-3.919, 4.299, -14.012], [-0.701, 5.639, -13.826], [-3.105, 9.942, -13.672], [1.876, 7.008, -13.515], [1.617, 4.548, -13.304], [-5.728, 8.004, -13.248], [-1.771, 3.576, -13.161], [-1.867, 7.782, -13.15], [-3.74, 14.104, -12.914], [-2.013, 11.823, -12.734], [-0.055, 0.772, -12.544], [-4.351, 11.717, -11.903], [0.153, 7.806, -11.897], [-3.872, 7.812, -11.797], [0.012, 4.051, -11.635], [-3.67, 3.875, -11.655], [-3.871, 13.64, -10.451], [-0.032, 1.98, -10.44], [-4.017, 9.773, -10.412], [0.03, 9.708, -10.405], [-3.877, 5.897, -10.366], [0.02, 5.997, -10.308], [-1.994, 9.815, -9.078], [-1.941, 13.697, -9.036], [2.013, 5.914, -9.025], [-5.93, 9.761, -9.003], [1.966, 9.799, -9.001], [-1.943, 5.946, -8.953], [-5.879, 11.761, -7.651], [-1.952, 11.745, -7.64], [-5.891, 7.808, -7.621], [-1.939, 3.935, -7.627], [-1.982, 7.901, -7.604], [1.983, 7.848, -7.606], [0.006, -0.004, -6.223], [0.014, 3.928, -6.24], [-0.001, 7.851, -6.241], [-3.911, 3.919, -6.246], [-3.934, 7.847, -6.229], [-3.919, 11.752, -6.253], [0.0, 1.96, -4.852], [0.0, 5.881, -4.852], [0.0, 9.802, -4.852], [-3.921, 5.881, -4.852], [-3.921, 9.802, -4.852], [-3.921, 13.722, -4.852], [-1.96, 13.722, -3.465], [-5.881, 9.802, -3.465], [1.96, 5.881, -3.465], [1.96, 9.802, -3.465], [-1.96, 5.881, -3.465], [-1.96, 9.802, -3.465], [-5.881, 7.841, -2.079], [1.96, 3.921, -2.079], [1.96, 7.841, -2.079], [-1.96, 3.921, -2.079], [-1.96, 7.841, -2.079], [-1.96, 11.762, -2.079], [-3.921, 3.921, -0.693], [-3.921, 7.841, -0.693], [-3.921, 11.762, -0.693], [0.0, 0.0, -0.693], [0.0, 3.921, -0.693], [0.0, 7.841, -0.693], [-3.921, 5.881, 0.693], [-3.921, 9.802, 0.693], [-3.921, 13.722, 0.693], [0.0, 1.96, 0.693], [0.0, 5.881, 0.693], [0.0, 9.802, 0.693], [1.96, 9.802, 2.079], [-1.96, 5.881, 2.079], [-1.96, 9.802, 2.079], [-5.881, 5.881, 2.079], [-5.881, 9.802, 2.079], [1.96, 5.881, 2.079], [-1.96, 3.921, 3.465], [-1.96, 7.841, 3.465], [-1.96, 11.762, 3.465], [-5.881, 7.841, 3.465], [1.96, 3.921, 3.465], [1.96, 7.841, 3.465], [0.0, 0.0, 4.852], [0.0, 3.921, 4.852], [0.0, 7.841, 4.852], [-3.921, 3.921, 4.852], [-3.921, 7.841, 4.852], [-3.921, 11.762, 4.852], [0.001, 1.948, 6.229], [-0.129, 5.874, 6.174], [0.058, 9.79, 6.271], [-3.921, 5.92, 6.282], [-3.939, 9.777, 6.25], [-3.943, 13.734, 6.251], [1.817, 5.899, 7.469], [-1.949, 9.685, 7.588], [-5.922, 9.708, 7.647], [-1.874, 1.91, 7.716], [-5.895, 5.973, 7.674], [-1.968, 5.961, 7.736], [1.812, 3.932, 8.795], [-1.814, 11.716, 8.822], [1.748, 7.722, 8.996], [-1.838, 3.94, 9.074], [-1.781, 7.908, 9.232], [-5.928, 7.875, 9.296], [-3.94, 11.732, 10.038], [3.158, 6.272, 10.392], [0.0, 10.762, 10.467], [-3.841, 8.063, 10.51], [0.292, 4.109, 10.703], [0.156, 8.392, 10.87], [-2.23, 13.335, 11.039], [-2.106, 4.525, 11.508], [-7.318, 7.91, 11.546], [-1.9, 11.151, 11.833], [-4.21, 10.138, 11.787], [1.344, 5.947, 11.842], [-3.979, 5.882, 11.961], [1.168, 2.28, 11.986], [-1.03, 6.668, 12.083], [2.205, 8.574, 12.172], [-5.435, 12.103, 12.997], [-3.532, 8.103, 13.032], [-1.194, 2.973, 13.066], [-0.334, 9.268, 13.12], [-2.66, 14.107, 13.233], [-2.448, 10.263, 13.991], [-5.751, 8.666, 13.931], [2.889, 7.045, 13.978], [-3.468, 3.874, 13.977], [-0.362, 5.42, 14.052], [-4.518, 6.308, 14.446], [-1.63, 7.732, 14.449], [0.812, 3.084, 14.458], [1.565, 9.316, 14.604], [-3.808, 12.52, 14.632], [0.869, 6.978, 15.394], [-1.417, 11.79, 15.481], [0.115, 0.753, 15.425], [-2.282, 5.393, 15.462], [-4.535, 10.182, 15.42], [0.083, 4.584, 16.321], [-2.245, 9.314, 16.316], [-4.604, 14.033, 16.326], [-3.056, 3.027, 16.336], [-5.376, 7.787, 16.292], [0.022, 8.582, 16.94], [-2.261, 13.367, 16.978], [-0.736, 2.335, 16.949], [-3.094, 7.044, 16.959], [-5.449, 11.748, 16.932], [1.236, 6.252, 17.924], [-1.115, 10.969, 17.961], [-7.379, 7.844, 17.949], [-1.912, 4.676, 17.959], [-4.246, 9.407, 17.942], [-1.13, 7.018, 18.339], [-3.468, 11.767, 18.322], [2.013, 8.602, 18.328], [-4.243, 5.467, 18.384], [-6.597, 10.181, 18.339], [0.056, 4.676, 19.51], [-2.322, 9.413, 19.545], [-4.641, 14.119, 19.535], [-3.07, 3.096, 19.52], [-5.428, 7.83, 19.528], [-5.414, 11.76, 19.899], [0.025, 8.609, 19.897], [-2.297, 13.327, 19.938], [-0.708, 2.339, 19.909], [-3.09, 7.056, 19.916], [1.196, 6.267, 20.861], [-1.122, 10.99, 20.893], [-7.364, 7.85, 20.936], [-1.946, 4.682, 20.884], [-4.286, 9.397, 20.941], [-1.128, 6.988, 21.519], [-3.422, 11.661, 21.568], [2.059, 8.519, 21.484], [-4.225, 5.416, 21.604], [-6.553, 10.108, 21.606], [2.095, 4.712, 22.364], [-0.363, 9.341, 22.375], [-2.671, 14.055, 22.502], [-1.077, 3.103, 22.442], [-3.435, 7.845, 22.5]]}}], "notes_on_the_results": {"notes": ["the search could add or remove atoms at the chemical potentials given, as if from a reservoir, and the interface energy includes what that gained; had the two crystals been their only source, with pure elements left over, the same cells would give 2.37 J/m², or less if those elements reacted in turn"]}, "run_times": ["structure search with the learned potential PET-MAD, 3 runs (140 to 204 atoms): 1,339 to 1,464 s each on 16 vCPUs (AMD EPYC).", "r²SCAN relaxation in our DFT code, 3 runs (140 to 204 atoms): 455 to 594 s each on 16 vCPUs (AMD EPYC, Intel Xeon).", "r²SCAN single point in our DFT code (204 atoms): 361 s on 60 vCPUs (AMD EPYC).", "r²SCAN single point in our DFT code (140 atoms): 178 s on 16 vCPUs (Intel Xeon).", "r²SCAN single point in our DFT code (202 atoms): 272 s on 60 vCPUs (Intel Xeon)."]}